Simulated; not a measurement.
{"formula": "BaSn3", "space_group": "R-3m", "property": "Mössbauer parameters", "of": {"nucleus": "119Sn"}, "method": {"name": "r²SCAN", "program": "dft", "known_error": "In our tests its isomer shifts missed 27 measured ones by 0.12 mm/s on average, and its splittings were typically a quarter off, and too large for tin(II)."}, "notes": ["The parameters are for atoms at rest. Velocities are for the γ ray of 23.87 keV. The splitting has the sign of eQVzz, for the excited level's tabulated quadrupole moment Q of −132 mb (Stone, IAEA, INDC(NDS)-0833, 2021). A site's number counts its element's sites in the structure's order.", "The isomer shift is against CaSnO₃ or SnO₂, from the density at the nucleus by a straight line that is fitted to the measured shifts of 27 sites. How well it ranks similar crystals hasn't been tested.", "Spin–orbit coupling is left out, which can move the gradients at and beside Sn. In our tests it moved some heavy elements' by next to nothing, and Bi's in Bi₂Se₃ by over half.", "The remaining notes are on the crystal's structure and ground state.", "r²SCAN puts grey tin, the reference for Sn, about 0.1 eV per atom too far below white tin, the metal (against the real difference in Mehl et al., arXiv:2010.07168). So a metal's formation energy can be about 0.1 eV too high for each Sn atom, as our fit to measured intermetallics also finds, with a wide scatter. That changes its energy above the hull only where elemental Sn is a competing phase."], "structure": {"cell": {"a": 7.323, "c": 33.354}, "sites": [["Ba", "6c", 0, 0, 0.1319], ["Ba", "6c", 0, 0, 0.2882], ["Sn", "18h", 0.135, 0.865, 0.4582], ["Sn", "18h", 0.145, 0.855, 0.0392]], "relaxed_in": "r²SCAN", "starting_structure": "a guess, made by putting other elements into another crystal's structure, and relaxing or resizing it with learned potentials"}, "values": {"sites": {"Sn1": {"isomer_shift_mm_per_s": 2.47, "quadrupole_splitting_mm_per_s": -0.88, "Vzz_1e21_V_per_m2": 10.5, "asymmetry": 0.26, "Vzz_axis": "at 84° to its shortest bond (to Sn)"}, "Sn2": {"isomer_shift_mm_per_s": 2.57, "quadrupole_splitting_mm_per_s": -0.61, "Vzz_1e21_V_per_m2": 7.4, "asymmetry": 0.07, "Vzz_axis": "at 49° to its shortest bond (to Sn)"}}, "mean_isomer_shift_mm_per_s": 2.52}, "ground_state": {"method": "r²SCAN", "program": "dft", "energy_above_hull_meV_per_atom": 68, "magnetic_order": "none"}, "notes_on_the_results": {"notes": ["By Löwdin's projections, Sn1's valence shell holds 1.51 s and 2.49 p electrons, of which the p orbital along the axis of Vzz holds 0.77 electrons, and the two across it 0.86 each on average; Sn2's valence shell holds 1.55 s and 2.46 p electrons, of which the p orbital along the axis of Vzz holds 0.76 electrons, and the two across it 0.85 each on average. These counts move charge from anions to cations, so they compare only between sites with like neighbours, and to about 0.03 electron. In our tests an imbalance of under 0.2 electron followed the gradient poorly. In a few test crystals an s electron was worth about +3.6 mm/s of shift, and a p electron −0.4.", "The remaining notes are on the crystal's structure and ground state.", "Another structure of this formula, a measured one (COD 1508415) in space group P6_3/mmc, lies 41 meV per atom below the crystal."]}, "run_times": {"this_property": ["r²SCAN single point with electric field gradients, 2 runs (16 atoms): 6 s (196 k-points) and 24 s (392 k-points) on 16 vCPUs.", "r²SCAN single point (16 atoms, 196 k-points): 27 s on 16 vCPUs (Intel Xeon).", "Together these used 15 vCPU-minutes."]}}